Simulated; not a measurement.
{"formula": "La4GaSe3", "space_group": "Pm-3m", "property": "Bader charges", "method": {"name": "r²SCAN+rVV10, with Bader's analysis of the density", "program": "our DFT code", "known_error": "In our tests on over 100 crystals, our DFT code's and VASP's mean charges of an element differed by 0.01 e in the median, and by about 0.3 e at most, in perchlorates, where our DFT code's match a calculation with all the electrons."}, "notes": ["Sites are numbered by element in the order of the structure's list, and are given only where an element's atoms differ by 0.05 e or more.", "A Bader charge is not an oxidation state: in a salt it's usually smaller, and in an alloy it also counts how the atoms share the space.", "Our own script averages the atoms' charges, and gives any maximum of the density on a bond between two like atoms of a non-metal or metalloid to those atoms.", "Electrons between the atoms, as in an electride, count as an atom's unless the density has a maximum there."], "values": {"mean_charges_e": {"La": 1.51, "Ga": -1.59, "Se": -1.48}, "charges_of_unlike_sites_e": {"La1": 1.63, "La2": 1.46}, "mean_basin_volumes_Å3": {"La": 24.0, "Ga": 34.8, "Se": 33.0}}, "structure": {"cell": {"a": 6.127}, "sites": [["La", "1a", 0, 0, 0], ["La", "3c", 0, 0.5, 0.5], ["Ga", "1b", 0.5, 0.5, 0.5], ["Se", "3d", 0.5, 0, 0]], "relaxed_in": "r²SCAN+rVV10", "starting_structure": "a calculated one from the Alexandria database"}, "ground_state": {"method": "r²SCAN+rVV10", "program": "our DFT code", "energy_above_hull_meV_per_atom": 0, "magnetic_order": "none"}, "run_times": {"this_property": ["Our DFT code, r²SCAN+rVV10 single point with Bader charges (8 atoms, 500 k-points): 16 s on 4 vCPUs (AMD EPYC)."]}}